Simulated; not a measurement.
{"formula": "Rb2Cr(SO4)2·6H2O", "space_group": "P2_1/c", "property": "band gap", "method": {"name": "HSE06, without phonons or spin–orbit coupling", "program": "dft", "known_error": "In our tests on 44 magnetic insulators of 3d metals, HSE06 missed the measured gap, mostly an edge of absorption, by 0.7 eV on average, and was usually too wide."}, "notes": ["Excitations within a partly filled d shell can absorb light far below this gap.", "The remaining notes are on the crystal's structure and ground state.", "r²SCAN+U can choose the wrong magnetic order, or give one to a crystal that really has none."], "caution": "The crystal's structure or ground state is in some doubt; see the notes after the results.", "values": {"band_gap_eV": 3.89, "gap_type": "direct", "valence_top_at": "Γ", "conduction_bottom_at": "Γ", "least_direct_gap_eV": 3.89, "sizes_of_the_largest_moments_within_atomic_spheres_μB": {"Cr": 3.18}}, "structure": {"cell": {"a": 6.258, "b": 12.404, "c": 9.311, "beta": 104.83}, "sites": [["Rb", "4e", 0.3444, 0.1519, 0.6186], ["Cr", "2a", 0, 0, 0], ["H", "4e", 0.0186, 0.6972, 0.6771], ["H", "4e", 0.0833, 0.6063, 0.7962], ["H", "4e", 0.0866, 0.1225, 0.2392], ["H", "4e", 0.3186, 0.0903, 0.2086], ["H", "4e", 0.3222, 0.6447, 0.5322], ["H", "4e", 0.3376, 0.5654, 0.4023], ["S", "4e", 0.2787, 0.6357, 0.1096], ["O", "4e", 0.019, 0.1239, 0.7996], ["O", "4e", 0.0605, 0.6667, 0.1331], ["O", "4e", 0.1632, 0.1091, 0.1611], ["O", "4e", 0.2492, 0.5724, 0.9719], ["O", "4e", 0.2935, 0.57, 0.4965], ["O", "4e", 0.4017, 0.5684, 0.2369], ["O", "4e", 0.4112, 0.7339, 0.1029]], "relaxed_in": "r²SCAN+U (U = 1 eV on Cr)", "starting_structure": "a measured one from the Crystallography Open Database"}, "ground_state": {"method": "r²SCAN+U", "program": "dft", "energy_above_hull_meV_per_atom": 26, "band_gap_eV": 2.32, "magnetic_order": "ferromagnetic", "kind_of_order_is_decided_in_this_method": false}, "notes_on_the_results": {"notes": ["Both edges belong to the majority spin.", "The remaining notes are on the crystal's structure and ground state.", "The magnetic order is undecided, since the lowest states are too close to rank with confidence."]}, "run_times": {"this_property": ["HSE06 single point with band energies (62 atoms, 12 k-points, bands at 6 k-points, spin-polarised): 1.9 min on 32 vCPUs (Intel Xeon)."]}}